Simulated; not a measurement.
{"formula": "Cu2O", "space_group": "Pn-3m", "property": "point defect", "of": {"defect": "S on O's site"}, "method": {"name": "r²SCAN supercell at one k-point, searched from several starting structures in PBEsol, corrected for its size, and set against HSE06's band edges, with the energies of the states that are stable or nearly so from a larger supercell of 120 atoms", "program": "VASP 6.6.1, with our DFT code for the band edges and the permittivity, and pydefect 0.10.1 for the correction", "known_error": "This sort of defect wasn't checked systematically, but donors' levels deeper than 0.1 eV were 0.4 eV from measured ones on average, and anion vacancies' 0.6 eV; formation energies were 0.5 eV off for Schottky and Frenkel pairs, nearly all in halides, and a like calculation of neutral oxygen vacancies was 0.8 eV off; those tests had no larger supercell."}, "notes": ["O₂ is taken as no richer than at 1000 K and 1 bar, and all else is at 0 K.", "An electron that might trap itself beside it wasn't sought. Only the nearest neighbours are listed, so longer bonds may be left out.", "The remaining notes are on the crystal's structure and ground state.", "r²SCAN binds monovalent Cu in oxides too weakly against divalent Cu and the metal, by about 0.1 eV for each Cu atom in our test against measurement. So it makes Cu₂O unstable against CuO and Cu, though the real one is stable.", "r²SCAN puts Cu's and Ag's filled d levels too high, so such a compound's gap is typically 0.8 to 1.5 eV too narrow, and can close."], "caution": "Some of these results are doubtful; see the notes after them.", "structure": {"origin_choice": 2, "cell": {"a": 4.246}, "sites": [["Cu", "4b", 0, 0, 0], ["O", "2a", 0.25, 0.25, 0.25]], "relaxed_in": "r²SCAN", "starting_structure": "a measured one from the Crystallography Open Database"}, "values": {"host_band_gap_eV": 2.03, "stable_charges": [0], "transition_levels": [], "formation_energy_with_fermi_level_at_valence_band_top_eV": {"0": 0.99}, "formation_energy_with_fermi_level_in_mid_gap_eV": 0.99, "growth_for_these_energies": {"favours_the_defect": "most", "chemical_potentials_from_elements_at_0_K_eV": {"S": -1.15, "O": -1.54}, "in_equilibrium_with": ["the phases into which the crystal would decompose, in its place", "elemental Cu", "solid CuSO₄ from the Materials Project"]}}, "ground_state": {"method": "r²SCAN", "program": "our DFT code", "energy_above_hull_meV_per_atom": 27, "magnetic_order": "none"}, "notes_on_the_results": {"notes": ["Charges from +2 to −2 were calculated, in a supercell of 54 atoms whose images lie 9.5 Å apart. There, at one mean-value k-point, away from Γ, VASP relaxed 14 defect structures with PBEsol, and then, with r²SCAN, the best at each charge that the defect held. A relaxation stops, often at its first step in the second functional, once it is predicted to gain under 4 meV more in the first or 8 meV in the second, and that gain is counted. One that runs out of steps may have up to 50 meV left. The size correction (after Kumagai and Oba) uses a static permittivity of 9.2.", "Aligned by the mean electrostatic potential, HSE06's valence-band top lies 0.85 eV below r²SCAN's, and its conduction-band bottom 0.39 eV above r²SCAN's, whose gap is 0.79 eV with the supercell's settings. Unless it is said below, a deep level stays put while those edges move, so its depth changes by that edge's shift.", "With r²SCAN, VASP also relaxed the states that are stable or nearly so in a larger supercell, of 120 atoms whose images lie 12.7 Å apart, and corrected them likewise. That changed their energies by −0.03 eV at 0. The results include those changes, while the structures and any other state's energy are the first cell's. Counting from the valence-band top, the first cell alone gave no level in the gap.", "The defect is neutral at every Fermi level, with no level in the gap.", "At a charge of 0, it has 4 Cu at 2.09 Å, where O had 4 Cu at 1.84 Å.", "These energies put the crystal 27 meV per atom above its competing phases of other formulas, which is within the functional's error, so it is taken as level with them, which narrows the chemical potentials' range or fixes them.", "With the Fermi level at the valence-band top, the formation energy is 6.63 eV at a charge of −2. By these runs that charge is never stable, and in a larger cell the defect may not keep it."]}, "run_times": {"this_property": ["Our DFT code, r²SCAN single point (6 atoms, 108 k-points): 4 s on 4 vCPUs (AMD EPYC).", "Our DFT code, HSE06 single point (6 atoms, 256 k-points): 11 s on 16 vCPUs (AMD EPYC).", "Our DFT code, r²SCAN single point with band energies (6 atoms, 256 k-points, bands at 4 k-points): 6 s on 4 vCPUs (AMD EPYC).", "Our DFT code, r²SCAN DFPT Γ-point phonons, permittivity and Born charges with their ground state (6 atoms, 500 k-points, 500-point k-mesh for the density and further k-points of its own for the field's response): 13 s on 16 vCPUs (AMD EPYC).", "pydefect, finite-size charge corrections, 14 runs: 1 to 4 s each on 4 vCPUs (Intel Xeon), summing to 31 s.", "Its runs, timed or not, include those on the perfect crystal, and any on an element, but not those behind its hull of competing phases."]}}